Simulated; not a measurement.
{"formula": "Rh2S3", "space_group": "Pbcn", "property": "an insulator's band gap by Slater's half-occupation idea, a semilocal stand-in for GW", "method": {"name": "the DFT-1/2 method, starting from the crystal as relaxed in r²SCAN", "program": "VASP 6.6.1; Quantum ESPRESSO 7.5 for the free atoms' tabulated potentials", "run_in": "PBEsol-1/2", "in_general": "Ferreira, Marques and Teles's method (2008) adds to PBEsol the change in an atom's potential on losing half an electron, cut off to give the widest gap. It is self-consistent, without spin–orbit coupling. Against Tran and Blaha's measured gaps (2017), ours average 0.3 eV too wide for 32 semiconductors (at worst 1.0), and too narrow for five wide-gap oxides (0.5), seven wide-gap halides (1.0), and copper(I) oxide and halides (0.9). Quantum ESPRESSO's atomic code gives that change in the potential, and VASP the levels. Our own scripts trim the change, add it to the PAW data, choose the shells and radii, and find the band edges.", "caveats": ["Its base functional and its rule for d shells were kept here partly because the alternatives overshot measured gaps further, and this crystal may have been among those compared."]}, "caution": "Some of these results are doubtful; see the notes after them.", "structure": {"cell": {"a": 8.513, "b": 6.005, "c": 6.163}, "sites": [["Rh", "8d", 0.1064, 0.2487, 0.0327], ["S", "4c", 0, 0.548, 0.25], ["S", "8d", 0.1515, 0.1092, 0.3935]], "relaxed_in": "r²SCAN", "starting_structure": "a measured one from the Crystallography Open Database"}, "values": {"band_gap_in_PBEsol-1/2_in_eV": 0.38, "excess_of_the_least_direct_gap_over_the_band_gap_in_PBEsol-1/2_in_eV": 0.02}, "notes_on_the_results": {"notes": ["Band gap in PBEsol-1/2, by VASP, on the structure that r²SCAN gave: 0.38 eV, indirect, from Γ to a point near k = (0, 0.19, 0). At their nearest, the two edges' k-points lie 0.20 Å⁻¹ apart. The least direct gap is 0.40 eV, at a point near k = (0, 0.07, 0). Here k is in the reciprocal axes of the conventional cell.", "In plain PBEsol, the valence top's projection on the atoms' orbitals is 57% S p and 34% Rh d. Half an electron was taken from S 3p.", "The radii were scanned on a coarser k-mesh, where plain PBEsol gives a gap of 0.22 eV. With S 3p's potential cut off at 2.05, 2.40 and 2.81 Å, the gap is 0.40, 0.44 and 0.20 eV, against 0.22 without it, so 2.27 Å was taken, at the peak of a curve through those. With Rh 4d's potential cut off at 1.16, 1.36 and 1.59 Å, the gap is 0.07, 0.13 and 0.09 eV, against 0.40 without it, so it was left out.", "With the correction, the projection is 53% Rh d and 40% S p at the valence top, and 81% Rh d and 12% S s at the conduction bottom. Both edges have much Rh d in them. The correction lowers all of a shell's orbitals alike, so the method is unreliable for such a gap.", "Band gap in r²SCAN itself, by our DFT code in the ground state: 0.46 eV, direct, at Γ."], "on_the_method": {"caveats": ["With the correction, the projection is 53% Rh d and 40% S p at the valence top, and 81% Rh d and 12% S s at the conduction bottom. Both edges have much Rh d in them. The correction lowers all of a shell's orbitals alike, so the method is unreliable for such a gap."]}}, "run_times": {"this_calculation": ["VASP, PBEsol-1/2 ground state and band-edge search, with the coarser runs that choose the correction (20 atoms, 72 k-points): 20 min on 16 vCPUs (AMD EPYC)."]}}